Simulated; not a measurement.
{"formula": "In4As3P", "space_group": "Pmm2", "property": "point defect", "of": {"defect": "As on In's site", "site": ["In", "1a", 0, 0, 0]}, "method": {"name": "HSE06 supercell at one k-point, with the atoms held where r²SCAN+rVV10 left them after a search in PBEsol, and corrected for its size", "program": "VASP 6.6.1, with our DFT code for the band gap and the permittivities, our DFT code for the step to the valence-band top, and pydefect 0.10.1 for the correction", "known_error": "This sort of defect wasn't checked systematically, but donors' levels deeper than 0.1 eV were 0.3 eV from measured ones on average, and anion vacancies' 0.5 eV. Any check of this hybrid's levels against measurement, here or in the notes, used r²SCAN's step from the supercell's highest filled level to the valence-band top. None was repeated with the hybrid's own step, which is used here. That step is calculated in our DFT code, and is taken to be the same in VASP."}, "notes": ["Only the nearest neighbours are listed, so longer bonds may be left out."], "caution": "Some of these results are doubtful; see the notes after them.", "structure": {"cell": {"a": 4.264, "b": 8.531, "c": 6.032}, "sites": [["In", "1a", 0, 0, 0], ["In", "1b", 0, 0.5, 0.0151], ["In", "2h", 0.5, 0.2559, 0.4998], ["As", "1c", 0.5, 0, 0.2544], ["As", "2g", 0, 0.2536, 0.7538], ["P", "1d", 0.5, 0.5, 0.2532]], "relaxed_in": "r²SCAN+rVV10", "starting_structure": "a calculated one from the Materials Project"}, "values": {"host_band_gap_eV": 0.64, "stable_charges": [2, 1, 0], "further_charges_may_be_stable": true, "transition_levels": [{"charges": "+2/+1", "above_valence_band_eV": 0.46, "below_conduction_band_eV": 0.17}, {"charges": "+1/0", "above_valence_band_eV": null, "below_conduction_band_eV": null}]}, "ground_state": {"method": "r²SCAN+rVV10", "program": "our DFT code", "energy_above_hull_meV_per_atom": 2, "magnetic_order": "none"}, "notes_on_the_results": {"notes": ["Charges from +2 to −2 were calculated, in a supercell of 48 atoms whose images lie 10.4 Å apart. There, at one mean-value k-point, away from Γ, VASP relaxed 18 defect structures with PBEsol, and then, with r²SCAN+rVV10, the best at each charge that the defect held. A relaxation stops, often at its first step in the second functional, once it is predicted to gain under 4 meV more in the first or 8 meV in the second, and that gain is counted. One that runs out of steps may have up to 50 meV left. The size correction (after Kumagai and Oba) uses a static permittivity of 13.7 to 14.4 by axis, from our DFT code's perturbation theory with r²SCAN. That functional gives this crystal a direct gap of only 0.36 eV, so the permittivity is a rough one, from a coarse k-mesh that avoids the points of high symmetry. Of three sites it is on the one that is lowest at a charge of +2, by 0.08 and 0.17 eV in PBEsol. Its other charges were started only there, and on another site its levels may differ.", "VASP then ran HSE06 on three of the defect's structures and on the perfect cell, with the atoms held. Those are the states that were stable in r²SCAN or might become so, and the hybrid hasn't tested any other charge. The valence-band top is the perfect cell's highest level, moved by HSE06's own step from its k-point to the true top, and the gap of 0.6 eV is HSE06's by our DFT code. The step from the perfect cell's highest filled level to the valence-band top is 0.50 eV, by two HSE06 runs in our DFT code on r²SCAN+rVV10's structures: the perfect supercell at its one k-point, and the crystal's own cell on a k-mesh. Having only one k-point shifts that level, usually downwards through the exact exchange, and counting the step from it cancels that error.", "As the Fermi level rises through the gap, the defect's charge goes from +2 to +1, then 0. (+2/+1) lies 0.46 eV above the valence-band top and 0.17 eV below the conduction-band bottom. (+1/0) isn't settled: at a charge of 0, a further electron may well be held like the one before it, but this method can't show by how much. It isn't known whether the defect can turn negative.", "Counting from the valence-band top, the study from r²SCAN+rVV10's energies, in the same gap, has (+2/+1) at 0.34 eV; (+1/0) not settled.", "At a charge of +2, it has 4 As at 2.49 Å, where In had 4 As at 2.63 Å. At a charge of +1, with one unpaired electron and 77% of the atoms' spin on five As, it has 4 As at 2.55 Å, where In had 4 As at 2.63 Å.", "These further numbers aren't settled. By HSE06's own states, at +2, +1 and 0, (+1/0) lies 0.16 eV inside the conduction band.", "The remaining notes are on the crystal's structure and ground state.", "In r²SCAN+rVV10, a gap as narrow as this crystal's is often half the real one, or less."]}, "run_times": {"this_property": ["Our DFT code, r²SCAN single point, 2 runs (8 atoms): 10 s (54 k-points) and 20 s (180 k-points) on 4 vCPUs (AMD EPYC).", "Our DFT code, r²SCAN single point with band energies (8 atoms, 108 k-points, bands at 135 k-points): 10 s on 16 vCPUs (AMD EPYC).", "Our DFT code, r²SCAN single point with band energies, 3 runs (8 atoms, 108 k-points): from 10 s (bands at 4 k-points) to 14 s (bands at 17 k-points) on 4 vCPUs (AMD EPYC), summing to 35 s.", "Our DFT code, HSE06 single point with band energies (8 atoms, 108 k-points, bands at 3 k-points): 2.3 min on 16 vCPUs (AMD EPYC).", "Our DFT code, r²SCAN DFPT permittivity and Born charges with their ground state (8 atoms, 54 k-points): 87 s on 16 vCPUs (AMD EPYC).", "Our DFT code, r²SCAN DFPT Γ-point phonons with their ground state (8 atoms, 54 k-points): 7.7 min on 16 vCPUs (AMD EPYC).", "pydefect, finite-size charge corrections, 19 runs: 2 to 3 s each on 4 vCPUs (AMD EPYC), summing to 44 s.", "Our DFT code, HSE06 single point of the perfect supercell for the step to the valence-band top (48 atoms, 1 k-point): 24 s on 16 vCPUs (Intel Xeon).", "Our DFT code, HSE06 single point with band edges for the step to the valence-band top (8 atoms, 72 k-points): 14 s on 16 vCPUs (Intel Xeon).", "Its runs, timed or not, include those on the perfect crystal, and the semilocal search for the defect's structures."]}}